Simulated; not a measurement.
{"material": "amorphous As₂₃Ge₅Se₇₂", "family": "selector and phase-change alloys", "design": {"base": "Se", "second": "As", "second_percent": 23, "third": "Ge", "third_percent": 5, "fourth": null, "fourth_percent": 0}, "nominal_atomic_percent": {"As": 23.0, "Ge": 5.0, "Se": 72.0}, "method": "One cell of this glass, which learned potentials quenched from the melt and DFT then relaxed. One cell's values scatter about the glass's. The melts were cooled under a load, which was chosen to bring six trial glasses near their measured densities. So fast a quench leaves more disorder than a real glass has, and the composition may really crystallise or unmix. VASP then calculated the cells in r²SCAN+rVV10 at one k-point, without spin. A cell counts as relaxed if no force is over 0.15 eV/Å. A learned potential proposes how the ions follow a strain or a field, and directions in which it slides are pinned. That can leave one cell's modulus a fifth too high. The moduli are Voigt's averages, an upper bound. Neighbours are counted within 0.4 Å of the sum of their covalent radii but not across four-membered rings, and their means are over the atoms. The mean bond length averages each kind of bond's median. The formation energy is from the elements' crystals and molecules, whose runs had their own cutoff and k-meshes, with no correction. The electrons' responses are plain r²SCAN's. The spectrum is of independent electrons on a finer mesh, with the empty bands raised by HSE06's shift. Tauc's line is fitted where α is 100,000 to 400,000 per cm. The index is at 1550 nm, from that spectrum alone. The index leaves out the defects' absorption, below the Tauc gap or under 0.25 eV in r²SCAN. A nearly gapless cell's index can be a fifth from the others'.", "check_against_measurements": {"summary": "Against measurements on chalcogenide films and glasses, this method's mean error, and its root-mean-square error in a change, were: density 3% low and 4% (32 cases, and 1 with no value); Young's modulus 14% low and 20% (32 cases); index 7% high and 11% (18 cases); dielectric constant κ 4% high and 24% (8 cases, and 2 with no value); Tauc gap 22% low and 29% (27 cases). Over amorphous materials of all sorts, they were 1% high and 2% for 50 bond lengths, and 1% high and 13% for 53 coordination numbers. Between like materials the Tauc gap did no better than predicting no change. There were too few cases to judge dielectric constant κ. No formation energy or thermal conductivity was compared.", "properties": {"density": {"bar": "met", "least_change_taken_as_resolved": "10%"}, "Young's modulus": {"bar": "missed, with an error in a change of 20%, against a bar of 13% and 44% for predicting no change", "least_change_taken_as_resolved": "22%"}, "refractive index": {"bar": "missed, with an error in a change of 11%, against a bar of 3.5% and 22% for predicting no change", "least_change_taken_as_resolved": "13%"}, "mean bond length": {"bar": "missed, with an error in a change of 2.7% among films, against a bar of 2% and 22% for predicting no change", "least_change_taken_as_resolved": "4%"}, "mean coordination number": {"bar": "missed, with an error in a change of 13% (15% among films), against a bar of 10% and 69% for predicting no change", "least_change_taken_as_resolved": "17%"}}, "failed": {"Tauc gap, between like materials": "an error in a change of 29%, against a bar of 9% and 24% for predicting no change"}}, "atoms_in_the_cell": {"As": 22, "Ge": 5, "Se": 70}, "density_g_per_cm3": 4.285, "youngs_modulus_gpa": 14.175, "mean_coordination": 2.33, "mean_bond_length_angstrom": 2.401, "formation_energy_ev_per_atom": -0.033, "static_dielectric_constant": 8.834, "refractive_index": 2.66, "tauc_gap_ev": 1.581, "bulk_modulus_gpa": 11.354, "shear_modulus_gpa": 5.486, "electronic_dielectric_constant": 6.889, "hse06_gap_between_levels_at_gamma_ev": 1.87, "failures": [], "structure_from_the_learned_potential": {"cubic_cell_side_angstrom": 14.316, "positions_angstrom": {"As": [[10.645, 0.151, 4.001], [10.018, 10.671, 3.859], [8.315, 13.307, 6.784], [10.313, 6.966, 6.614], [2.709, 6.634, 8.185], [1.262, 6.241, 13.146], [6.443, 10.512, 4.14], [5.73, 8.554, 6.711], [1.178, 11.921, 13.54], [9.378, 6.624, 3.365], [6.953, 3.631, 5.394], [2.386, 11.721, 10.197], [6.103, 9.387, 10.978], [7.667, 13.864, 10.067], [10.925, 6.193, 13.618], [13.673, 9.602, 8.442], [10.033, 1.88, 10.555], [3.871, 13.828, 12.393], [1.431, 3.406, 8.444], [7.691, 6.612, 10.55], [8.647, 3.508, 13.366], [5.652, 2.144, 13.656]], "Ge": [[13.071, 7.125, 10.808], [5.172, 1.052, 4.787], [3.913, 12.756, 3.809], [11.169, 11.165, 7.153], [12.167, 13.776, 1.404]], "Se": [[2.115, 7.967, 11.643], [2.99, 5.296, 2.435], [2.172, 1.455, 7.245], [12.224, 2.118, 9.505], [10.992, 8.064, 0.857], [12.12, 4.519, 2.395], [6.092, 14.133, 13.265], [5.003, 8.62, 4.425], [3.562, 11.637, 13.401], [0.635, 2.742, 3.767], [7.515, 5.111, 8.649], [12.744, 13.31, 3.66], [13.51, 4.512, 4.303], [9.244, 10.169, 6.154], [1.25, 10.891, 2.348], [5.086, 4.162, 1.996], [14.072, 5.128, 11.639], [0.731, 12.993, 11.411], [13.905, 13.628, 8.386], [1.366, 12.097, 8.032], [11.589, 10.516, 9.375], [7.877, 8.757, 9.447], [1.694, 5.046, 6.696], [4.273, 13.244, 10.093], [1.96, 8.673, 2.042], [7.515, 2.398, 0.861], [10.852, 7.481, 11.56], [3.16, 4.721, 13.106], [7.792, 0.983, 8.085], [13.203, 1.506, 11.593], [1.549, 3.603, 1.778], [3.754, 0.653, 2.931], [8.201, 9.555, 2.749], [11.394, 7.377, 4.501], [13.822, 0.767, 0.257], [1.9, 11.664, 4.453], [0.028, 9.044, 11.599], [2.091, 8.573, 6.877], [3.634, 3.613, 9.446], [13.084, 10.198, 6.137], [11.2, 2.472, 12.646], [8.177, 6.729, 5.461], [13.276, 8.346, 0.498], [0.047, 7.398, 2.427], [3.885, 9.806, 7.745], [10.532, 1.091, 1.7], [9.988, 13.807, 10.751], [10.767, 13.504, 7.007], [10.744, 4.586, 6.826], [2.899, 2.961, 11.587], [7.743, 11.896, 8.664], [0.111, 0.658, 6.535], [6.54, 5.162, 3.507], [13.178, 7.159, 8.449], [8.981, 12.792, 3.433], [5.396, 7.085, 11.197], [4.957, 6.344, 7.237], [11.358, 11.716, 0.482], [7.378, 9.396, 13.034], [1.481, 13.906, 0.599], [9.115, 12.371, 14.3], [6.825, 3.258, 11.813], [9.942, 4.2, 3.13], [4.654, 3.056, 5.897], [8.55, 5.868, 13.902], [7.434, 1.54, 4.258], [5.281, 11.534, 2.316], [4.921, 13.297, 5.917], [8.714, 11.271, 12.315], [9.864, 4.672, 8.978]]}}, "structure_relaxed_by_dft": {"cubic_cell_side_angstrom": 14.296, "positions_angstrom": {"As": [[10.707, 0.305, 3.998], [10.058, 10.794, 4.013], [8.297, 13.244, 6.79], [10.152, 6.923, 6.676], [2.517, 6.752, 7.993], [1.145, 6.043, 13.123], [6.493, 10.582, 4.14], [5.591, 8.652, 6.714], [1.298, 11.432, 13.68], [9.419, 6.677, 3.35], [6.914, 3.749, 5.285], [2.285, 11.702, 10.323], [6.47, 9.433, 10.945], [7.378, 0.183, 9.83], [10.974, 6.113, 13.548], [13.712, 9.538, 8.39], [10.241, 2.393, 11.025], [3.806, 13.681, 12.655], [1.466, 3.406, 8.395], [7.652, 6.502, 10.363], [8.649, 3.404, 13.356], [5.614, 1.964, 13.698]], "Ge": [[13.067, 6.962, 10.62], [5.136, 1.102, 4.725], [3.892, 12.74, 3.816], [11.195, 11.245, 7.252], [12.258, 13.825, 1.366]], "Se": [[2.007, 7.953, 11.858], [2.956, 5.191, 2.41], [2.157, 1.497, 7.097], [12.169, 2.485, 9.487], [11.05, 8.086, 0.692], [12.041, 4.564, 2.347], [6.136, 13.971, 13.145], [5.014, 8.712, 4.381], [3.68, 11.348, 13.288], [0.521, 2.576, 3.584], [7.229, 4.914, 8.578], [12.824, 13.454, 3.654], [13.389, 4.301, 4.278], [9.217, 10.278, 6.315], [1.204, 10.63, 2.557], [5.052, 4.074, 1.922], [14.194, 4.996, 11.337], [0.596, 12.709, 11.749], [13.843, 13.769, 8.577], [1.152, 12.075, 8.228], [11.72, 10.549, 9.439], [8.029, 8.649, 9.249], [1.622, 5.023, 6.6], [3.895, 13.491, 10.236], [1.956, 8.381, 2.346], [7.469, 2.36, 0.898], [10.855, 7.234, 11.411], [3.214, 4.723, 13.02], [7.798, 1.181, 7.674], [13.404, 1.428, 11.225], [1.515, 3.524, 1.672], [3.699, 0.636, 2.878], [8.304, 9.689, 2.792], [11.379, 7.346, 4.632], [14.046, 0.505, 0.098], [1.915, 11.626, 4.546], [14.19, 8.914, 11.544], [1.97, 8.611, 6.554], [3.67, 3.708, 9.375], [13.081, 10.325, 6.146], [11.843, 2.24, 12.856], [8.084, 6.866, 5.376], [13.357, 8.234, 0.551], [14.254, 7.217, 2.589], [3.639, 9.855, 7.623], [10.557, 1.108, 1.659], [9.539, 0.113, 10.976], [10.736, 13.568, 7.108], [10.505, 4.513, 6.745], [2.997, 2.961, 11.505], [7.648, 12.24, 8.911], [0.021, 0.7, 6.623], [6.45, 5.233, 3.38], [13.053, 7.093, 8.265], [9.037, 12.886, 3.488], [5.47, 7.236, 11.108], [4.802, 6.433, 7.128], [11.501, 11.663, 0.648], [7.88, 9.253, 12.925], [1.31, 13.31, 0.988], [9.375, 12.391, 14.153], [6.703, 3.258, 11.933], [9.862, 4.235, 3.071], [4.608, 3.137, 5.769], [8.598, 5.783, 13.811], [7.398, 1.607, 4.209], [5.309, 11.577, 2.311], [4.899, 13.336, 5.906], [9.177, 11.138, 12.225], [9.563, 4.372, 8.877]]}}, "run_times": ["melt and quench on a learned NEP in LAMMPS, and an anneal on PET-MAD-S 1.6, 6 runs (97 to 103 atoms): 1,225 to 1,525 s each on 4 vCPUs (AMD EPYC).", "r²SCAN+rVV10 relaxation in VASP, 6 runs (97 to 103 atoms): 519 to 1,767 s each on 16 vCPUs (AMD EPYC, Intel Xeon).", "r²SCAN response to a field in VASP, 4 runs (97 to 103 atoms): 1,014 to 1,969 s each on 16 vCPUs (AMD EPYC, Intel Xeon).", "r²SCAN+rVV10 force constants in VASP, 4 runs (97 to 103 atoms): 503 to 832 s each on 16 vCPUs (AMD EPYC, Intel Xeon).", "r²SCAN+rVV10 elastic constants in VASP, 6 runs (97 to 103 atoms): 791 to 1,409 s each on 16 vCPUs (AMD EPYC, Intel Xeon).", "HSE06 levels in VASP, 4 runs (97 to 103 atoms): 162 to 246 s each on 16 vCPUs (AMD EPYC, Intel Xeon).", "r²SCAN optical spectrum in VASP, 4 runs (97 to 103 atoms): 419 to 653 s each on 16 vCPUs (AMD EPYC, Intel Xeon)."]}